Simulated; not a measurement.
{"title": "Selective deposition: Ru(EtCp)₂ [bis(ethylcyclopentadienyl)ruthenium] on a layer of the inhibitor hexyne [3-hexyne] on bare Co(0001)", "layer": {"each_molecule_binds_by": "hexyne → C₆H₉* + ½ H₂", "molecules_in_the_full_cell": 5, "molecules_per_nm2": 3.4, "note": "The layer is taken as given here, whether or not it would form and last at a process's temperature."}, "notation": "A star marks what is bound to the surface, and an inhibitor's group is written as its formula in square brackets.", "series": [{"series": "Selective deposition: Ru(EtCp)₂ [bis(ethylcyclopentadienyl)ruthenium] on a layer of hexyne [3-hexyne] on each surface", "what_changes": "the surface"}, {"series": "Selective deposition: each precursor on a layer of hexyne [3-hexyne] on bare Co(0001)", "what_changes": "the precursor"}, {"series": "Selective deposition: Ru(EtCp)₂ [bis(ethylcyclopentadienyl)ruthenium] on a layer of each inhibitor on bare Co(0001)", "what_changes": "the inhibitor"}], "method": {"slab": "The slab was cut from the bulk crystal, with 4 atomic layers. The lowest 2 are held at the bulk's places. Its pattern was then repeated in a wider cell. Learned potentials proposed the layer's packing. For this record DFT relaxed all but the 56 held atoms of the slab's 187 (Co₁₁₂C₃₀H₄₅), in a periodic cell of 13.03 by 13.03 Å at 120° (1.47 nm²) that is 30 Å high. Those atoms and that height are the full layer's.", "dft": "Plane-wave PAW DFT, with a cutoff of 510 eV (around which the plane waves fade out), a 2×2 mesh of k-points shifted from Γ by 0.5 and 0.5 of a step, Gaussian smearing of 0.2 eV and a dipole correction. Each gas is one molecule in a box, at the same cutoff. Structures were converged on r²SCAN+rVV10's own forces, to 0.05 eV/Å, or at worst 0.1, unless a doubt says otherwise, by our optimiser, in which a learned potential only chooses the next point. Each energy is then a single point with a search for lower electronic states, magnetic ones included. That search keeps the slab's magnetic order. The values in optB88-vdW and rev-vdW-DF2 are such single points on r²SCAN+rVV10's structures, and not those methods' own minima or saddles.", "search": "The structures were proposed by the potential PET-OMat (PET-OMat-S 1.0, learned from PBE with spin), with D3(BJ) added. For binding, the whole precursor was dropped on the layer from up to 26 starts, and the lowest were briefly annealed with the layer. A reaction's own start counts as bound too, unless the potential's way in to it has a hump that would hinder it. A lower start behind such a hump is noted, or listed as a reaction if it binds by over 1.8 eV. Each search's energies count from the lowest, in DFT, of a few forms of the layer alone, among them any lower one that it had itself made. These reactions were searched, unless a note says otherwise: the sort that is fastest on the clean face and up to two others, at the roomiest places that the layer leaves, and the likeliest of a few sorts of attack on the inhibitor. For each, the precursor was lowered into the layer from up to 26 starts, held with its bonds half made, and annealed. The lowest structures were climbed to saddles, or scanned along those bonds. Where the top was low, the precursor was also drawn back out by stages, to look for a higher point on its way in. DFT then converged the best path's top and its products, but didn't follow the path between them. A saddle has a negative curvature in DFT along the reacting bonds, and may have soft unstable motions besides. Where none was reached, the top is a structure that springs held, without the springs' energy, which can lie above or below the true saddle. Where the way in has a top too, the values are for the one whose free energy at 500 K is estimated to be higher, and each rate takes whichever is higher by its own method and temperature. A second learned potential also annealed some of the best structures, and its structure is used where DFT found that clearly lower. A lower pose or path, or another reaction altogether, may exist.", "states": "All of these are r²SCAN+rVV10's, unless a key names another method. An atom's number is its place in the cell, and a bonded neighbour is any atom within about 1.3 times the sum of the covalent radii, which at a saddle can be a mere contact. Energies count from the surface before the step, with any arriving gas far away. Atoms' moments are Hirshfeld's. The dipole is the whole cell's, and is positive where its positive end is on top. The room above a site is the mean distance to the inhibitors' nearest heavy atom from points 1.5, 3 and 4.5 Å above it, each counted up to 6 Å. Positions are those of the precursor and the atoms that hold it, with the vacuum along +z.", "rates": "Rates are by transition-state theory, from each named method's energies on r²SCAN+rVV10's structures, with a value for each temperature. The spread is the range of the methods' logarithms. rev-vdW-DF2 and optB88-vdW are close kin, so their agreement shows little. Gases are ideal, with their translation, rigid rotation, symmetry number and spin. Estimated vibrations come from a rule of ours, which turns a gas's rigid motions into soft vibrations and is fitted to calculated ones, so their prefactors are only typical ones. On 919 calculated states, most of them outside that fit, it misses the free energy's thermal part by 12% on average (about 13-fold in a rate at 280 °C), and by far more with bulky ligands, so it's shifted to match a like calculated state where there is one. For a bulky precursor that is bonded or reacting on an insulator's layer, that shift instead comes from fits of ours to how tightly its structure is held, made on about 4,000 calculated states. With each face left out in turn, they miss those states' thermal part by 5% on average (about threefold in a rate at 250 °C). They're less sure in the most crowded states, and at a top that is no saddle. On a conductor's layer the same fits are used, and are less sure, since they were made on insulators. They're corrected there by half of their mean miss on the clean face, for that precursor or else for others. Every site is taken to cover 0.2 nm², to match the calculated one, to ignore its neighbours and to trap each molecule that strikes it while it's empty. Desorption follows from that by detailed balance. “At once” marks a constant over kT/h, about 10¹³ s⁻¹, where this theory fails and no spread is given. A reaction's rate is how fast an unreacted site is converted for good, if that were its only reaction. A product can fall back until its by-product leaves, or until a further step uses it up, which is assumed to take a second. Only the time that a site spends unreacted is counted, so a rate can exceed that step's. An H atom that splits off an arriving molecule on a metal is assumed not to return. The rate includes the wait for a molecule, so it can't exceed the collisions, and methods that all reach that limit may still differ on the barrier. Tunnelling, other conformers and a weakly bound molecule's free gliding are left out, so the spread isn't the whole error. These are single steps on an ideal face, and not rates of growth."}, "known_errors": ["This method's transition states missed our check against measurements: r²SCAN+rVV10 put 18 of 19, mostly of small molecules on silicon and metals, lower against the gas than experiments do, and was off by 0.38 eV on average (76% of their mean size, or 3.7 decades in a rate at 250 °C), and rev-vdW-DF2 by 0.30 eV (59%). A second check judged r²SCAN+rVV10's mean errors by pass marks that we fixed beforehand. Its measurements are mostly of small molecules, and its desorptions mostly of weakly bound ones, near 200 K. The 55 free-energy barriers to desorption from metals were 22% off, mostly too high, which passes, but is no better than guessing one value for all (rev-vdW-DF2 was 30% off, mostly too low, and misses). Without Au and Ag r²SCAN+rVV10's error is 32%, which would miss. The 31 on bare oxides and graphite were 18% off, which passes (rev-vdW-DF2 was 29% off, and misses). The 20 prefactors of desorption were 1.5 decades off, mostly too high, which only just passes, but is no better than guessing one value for all. The 16 free-energy barriers to a first reaction on metals were 26% off, mostly too low, which misses (rev-vdW-DF2 was 26% off, mostly too low, and misses). The 14 free-energy barriers to a layer's decomposition on metals were 51% off, mostly too high, which misses, and is no better than guessing one value for all (rev-vdW-DF2 was 50% off, and misses). The worst was four times too high, in a perfect layer that left its fragments no free site, and 3 more layers gave no value. The 10 chances that a precursor reacts at a collision were 4.2 decades off, too high in 8, which misses, and is no better than guessing one value for all (rev-vdW-DF2 was 4.0 decades off, too high in 8, and misses). About half of those references are our estimates from the dose that saturates a face, whereas the calculation is for its best site. The 12 chances that H₂ or CH₄ reacts at a collision with a metal were 1.6 decades off, too high in 12, which passes (rev-vdW-DF2 was 1.0 decades off, too high in 10, and passes). The 43 full layers' densities were 27% off, which misses. On metals the outcome was right for 42 of 43 molecules that react on heating, and 18 of 27 that leave whole, which misses. Another 5 of its slowest cases hadn't ended. No rate was checked for a precursor of Mo, Ru or Hf, on a native oxide, or for any precursor on a layer.", "The layer is one packing in a small periodic cell, on an ideal slab, and a missing molecule repeats in every cell. A real layer has a range of gaps, and boundaries and dirt, and can spread aside to make room. A co-reactant can also change it, as by hydrolysing a silane's remaining ligands. So these numbers don't say whether a real film grows. No barrier in a layer has been checked against a measurement.", "Forty cases on layers were searched again, from another seed and with twice the effort. In r²SCAN+rVV10, 76 bound states moved by 0.06 eV on average (5% of the binding), and three were lower by 0.2 to 0.9 eV. 126 reactions' tops moved by 0.15 eV (13% of their mean distance from the gas's level): 12 were lower by 0.2 to 1.3 eV, and 14 higher by 0.2 to 1.0. So the fastest rate at 250 °C moved over a hundredfold on 17 of 75 faces. Both searches share their potentials and their rules for sites, and can miss the same path.", "Outside the rates, energies are electronic ones, extrapolated to no smearing, with no zero-point, thermal or entropy terms and no spin–orbit coupling. They hold for this slab and coverage, and the slab's size wasn't varied for this case.", "These are calculated steps on ideal slabs, and no forecast of whether or where a film grows, even where the methods agree. A rule that we built on such steps called 22 of 50 published cases of selective deposition rightly (44%), where always saying “no selectivity” gets 25."], "on_the_full_layer": {"the_layer_alone": {"room_above_the_roomiest_site_Å": 2.6, "moments_muB": {"cell": 197.44}, "work_function_eV": 3.31, "cell's_moment_by_method_muB": {"r²SCAN+rVV10": 197.4, "rev-vdW-DF2": 178.7, "optB88-vdW": 177.7}, "dipole_e_Å": 1.5}, "binding": {"value": {"quantity": "adsorption energy of the whole precursor, which is negative where it binds", "eV": {"r²SCAN+rVV10": -0.75, "optB88-vdW": -0.9, "rev-vdW-DF2": -0.63}, "agreement": "The slab's 3 methods with dispersion agree on the sign, and span 0.27 eV, or 36% of r²SCAN+rVV10's value."}, "held_by": "no bond or hydrogen bond, going by distances", "shortest_distances_Å": {"its H to an inhibitor's H": 2.15}, "height_of_its_Ru_above_the_undisturbed_layer's_highest_heavy_atom_Å": 2.4, "bader_charge_of_the_bound_molecule_e": 0.01}, "reactions": [{"sort": "scission of its Ru–EtCp bond", "equation": "Ru(EtCp)₂ → Ru(EtCp)* + EtCp*"}, {"sort": "scission of one of its C–H bonds", "equation": "Ru(EtCp)₂ → C₁₄H₁₇Ru* + H*, by C–H scission"}], "not_searched": ["No attack on the inhibitor was searched, since none of the usual sorts suits it and this precursor."], "rates": {"celsius": [150, 250, 350], "gas_pressure_Pa": 10, "log10_collisions_with_a_site_per_second": [4.2, 4.1, 4.1], "the_whole_molecule": {"vibrations": "estimated", "entropy_of_adsorption_J_per_mol_K_at_250_C_and_1_bar": -198, "desorption": {"log10_prefactor_per_second_at_250_C": 18.2, "arrhenius_activation_energy_eV_at_250_C": {"r²SCAN+rVV10": 0.63, "optB88-vdW": 0.79}, "log10_rate_constant_per_second": {"r²SCAN+rVV10": [10.7, 12.2, "at once"], "rev-vdW-DF2": [12.1, "at once", "at once"], "optB88-vdW": [8.8, 10.6, 11.8], "spread": [3.3, null, null]}}, "log10_share_of_sites_taken_if_it_did_not_react": {"r²SCAN+rVV10": [-6.5, -8.0, -9.0], "rev-vdW-DF2": [-7.9, -9.1, -9.9], "optB88-vdW": [-4.6, -6.5, -7.8], "spread": [3.3, 2.6, 2.1]}}, "reactions": [{"equation": "Ru(EtCp)₂ → Ru(EtCp)* + EtCp*"}, {"equation": "Ru(EtCp)₂ → C₁₄H₁₇Ru* + H*, by C–H scission"}]}}, "on_the_layer_with_one_molecule_missing": {"the_layer_alone": {"room_above_the_roomiest_site_Å": 3.7, "moments_muB": {"cell": 197.78}, "work_function_eV": 3.44, "cell's_moment_by_method_muB": {"r²SCAN+rVV10": 197.8, "rev-vdW-DF2": 180.1, "optB88-vdW": 179.2}, "dipole_e_Å": 1.39}, "binding": {"value": {"quantity": "adsorption energy of the whole precursor, which is negative where it binds", "eV": {"r²SCAN+rVV10": -0.82, "optB88-vdW": -1.0, "rev-vdW-DF2": -0.72}, "agreement": "The slab's 3 methods with dispersion agree on the sign, and span 0.28 eV, or 34% of r²SCAN+rVV10's value."}, "held_by": "no bond or hydrogen bond, going by distances", "shortest_distances_Å": {"its H to an inhibitor's H": 2.0}, "height_of_its_Ru_above_the_undisturbed_layer's_highest_heavy_atom_Å": 2.3, "bader_charge_of_the_bound_molecule_e": -0.01}, "reactions": [{"sort": "scission of its Ru–EtCp bond", "equation": "Ru(EtCp)₂ → Ru(EtCp)* + EtCp*"}, {"sort": "scission of one of its C–H bonds", "equation": "Ru(EtCp)₂ → C₁₄H₁₇Ru* + H*, by C–H scission"}], "not_searched": ["No attack on the inhibitor was searched, since none of the usual sorts suits it and this precursor."], "rates": {"celsius": [150, 250, 350], "gas_pressure_Pa": 10, "log10_collisions_with_a_site_per_second": [4.2, 4.1, 4.1], "the_whole_molecule": {"vibrations": "estimated", "entropy_of_adsorption_J_per_mol_K_at_250_C_and_1_bar": -198, "desorption": {"log10_prefactor_per_second_at_250_C": 18.2, "arrhenius_activation_energy_eV_at_250_C": {"r²SCAN+rVV10": 0.71, "rev-vdW-DF2": 0.61, "optB88-vdW": 0.88}, "log10_rate_constant_per_second": {"r²SCAN+rVV10": [9.8, 11.4, 12.5], "rev-vdW-DF2": [11.0, 12.4, "at once"], "optB88-vdW": [7.7, 9.7, 11.1], "spread": [3.3, 2.7, null]}}, "log10_share_of_sites_taken_if_it_did_not_react": {"r²SCAN+rVV10": [-5.6, -7.3, -8.4], "rev-vdW-DF2": [-6.8, -8.3, -9.2], "optB88-vdW": [-3.5, -5.6, -7.0], "spread": [3.3, 2.7, 2.2]}}, "reactions": [{"equation": "Ru(EtCp)₂ → Ru(EtCp)* + EtCp*"}, {"equation": "Ru(EtCp)₂ → C₁₄H₁₇Ru* + H*, by C–H scission"}]}}, "run_times": ["annealing of the layer with the learned potential PET-OMat and D3(BJ), 2 runs (172 to 187 atoms): 346 to 736 s each on 16 vCPUs (AMD EPYC).", "search for the precursor's poses on the layer with the learned potential PET-OMat and D3(BJ), 2 runs (205 to 220 atoms): 727 to 902 s each on 16 vCPUs (AMD EPYC).", "search for the precursor's reaction in the layer with the learned potential PET-OMat and D3(BJ), 4 runs (205 to 220 atoms): 1,954 to 2,491 s each on 16 vCPUs (AMD EPYC, Intel Xeon).", "r²SCAN+rVV10 relaxation of a molecule in the DFT code, with the learned potential PET-MAD choosing the steps (33 atoms): 253 s on 16 vCPUs (AMD EPYC).", "r²SCAN+rVV10 single point of a molecule in the DFT code, with a search for lower electronic states (33 atoms): 33 s on 16 vCPUs (AMD EPYC).", "r²SCAN+rVV10 relaxation, with the learned potential PET-OMat choosing the steps, 13 runs (172 to 220 atoms): 577 to 2,791 s each on 32 vCPUs (AMD EPYC, Intel Xeon).", "anneals by molecular dynamics, and relaxations with a learned potential, and not DFT, 6 runs (205 to 220 atoms): 102 to 237 s each on one shared H100.", "r²SCAN+rVV10 single point, with a search for lower electronic states, 10 runs (172 to 220 atoms): 501 to 841 s each on 32 vCPUs (AMD EPYC, Intel Xeon).", "r²SCAN+rVV10 held relaxation, with the learned potential PET-OMat choosing the steps, 2 runs (205 to 220 atoms): 1,418 to 3,096 s each on 32 vCPUs (AMD EPYC, Intel Xeon).", "r²SCAN+rVV10 search for a saddle in the DFT code, with the learned potential PET-OMat choosing the steps, 4 runs (205 to 220 atoms): 792 to 1,937 s each on 32 vCPUs (AMD EPYC, Intel Xeon).", "rev-vdW-DF2 single point, with a search for lower electronic states, 10 runs (172 to 220 atoms): 262 to 1,067 s each on 32 vCPUs (AMD EPYC, Intel Xeon).", "optB88-vdW single point, with a search for lower electronic states, 10 runs (172 to 220 atoms): 262 to 985 s each on 32 vCPUs (AMD EPYC, Intel Xeon).", "rev-vdW-DF2 single point of a molecule in the DFT code, with a search for lower electronic states (33 atoms): 31 s on 16 vCPUs (Intel Xeon).", "optB88-vdW single point of a molecule in the DFT code, with a search for lower electronic states (33 atoms): 23 s on 16 vCPUs (AMD EPYC)."]}